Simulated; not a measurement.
{"property": "core-level binding energies and their shifts (XPS)", "surface": "hydroxylated monoclinic HfO₂(-111), with 2.3 terminal OH and 2.3 bridging OH per nm²", "species": "BH3 (borane), adsorbed whole. Its B is bonded to 1 O of the surface; 2 of its H are each bonded to 1 Hf of the surface.", "structure_from": "r²SCAN+rVV10 in our DFT code relaxed it, after a search with a learned potential. It's the lowest structure found in which the adsorbate stays whole, and its reactions, which may lead lower, weren't searched for. In that functional it lies at -2.06 eV from the clean slab and the free adsorbate.", "series": ["Core levels after adsorption of compounds of B on hydroxylated monoclinic HfO₂(-111), with 2.3 terminal OH and 2.3 bridging OH per nm², changing the ligands", "Core levels after adsorption of the compounds MH3 on hydroxylated monoclinic HfO₂(-111), with 2.3 terminal OH and 2.3 bridging OH per nm², changing the central atom M", "Core levels after adsorption of BH3 on hydroxylated crystalline oxides, changing the oxide", "Core levels after adsorption of BH3 on the metals, nitrides and oxides that meet in selective deposition, changing the surface", "Core levels after adsorption of BH3 on monoclinic HfO₂(-111), changing how the surface is ended"], "slab": "The slab was cut from the bulk crystal, with 3 trilayers, of which the lowest is held. Water was split on it, at places that were sought with the learned potential PET-MAD and ranked in r²SCAN+rVV10. Its back has the same ending, which is held too. Here its cell has 15 H, 78 O, 36 Hf and B in all, on 1.31 nm², which makes 0.76 of the added species per nm². A terminal OH can lean over to bridge two Hf at almost no change of energy, so an adsorbate can move it. On the like face of ZrO₂ every OH is bridging.", "definition": "A binding energy is the energy that takes one electron out of that atom's core shell, with the other electrons relaxed and the nuclei held, as in the main line of an X-ray photoelectron spectrum (XPS). It counts from the clean face's vacuum level, with the substrate's own lines held where they are on the clean face, as spectra are aligned in practice. A measured spectrum counts from the sample's Fermi level, and so lies several eV lower, so it's the distances between the lines here, the substrate's included, that compare with one. A shift is this line less the other, so that a positive one is a higher binding energy. Its initial-state part is the change in the depth of the shell's Kohn–Sham level without a hole, and its final-state part is the rest, which is negative where the hole is better screened. Satellites, multiplets and vibrations are left out.", "method": "Plane-wave PAW DFT in VASP 6.6.1, in r²SCAN, HSE06 and PBEsol, all on that one structure, with a cutoff of 450 eV, real-space projectors, Gaussian smearing of 0.05 eV, the Γ point, and the Coulomb kernel cut off across the vacuum. The PAW files are H, O, Hf_sv_GW and B. Each energy is the difference of two self-consistent total energies, with and without the hole (ΔSCF). The hole is spherical and has no spin, and the rest of the core is frozen. The runs have no spin. The electron leaves the slab. Our own classical correction turns the thin slab, with a hole in every cell, into a thick solid with one hole. It treats the hole as a charge in a layered dielectric (after Komsa and Pasquarello, Phys. Rev. Lett. 110, 095505, 2013), whose permittivity is the slab's own answer to a field in r²SCAN. With a hole the bands' fillings are held, with few or no empty bands, so VASP's warnings of too few bands and of their order are expected. The energy is minimised until a step gains under 3 meV, or for at most 16 steps (twice, if those still gain over 30), in PBEsol from the ground state's orbitals, and then in each other functional from the last one's. That aims at the state which grows out of the ground state, though where the hole pulls an empty level down, electrons can drift into it. Charges are Bader's, from critic2, and count the hole's own. They're only a rough guide to a shift, since a hole makes its atom's basin swell, and the border between two atoms of one element moves easily. So a species' gain of Bader electrons overstates what the hole draws from the slab, most of all where its atom is bonded to the surface. A bond here is a distance within about 0.4 Å of the sum of two covalent radii.", "scale": "The calculation gives only differences, so each functional is made to match one measured line of each element, which no shift depends on: B 1s at 199.98 eV in BCl3 gas (as given by Beach, 1985); O 1s at 539.9 eV in H2O gas (as given by Ozaki et al., 2016); Hf 4f7/2 at 14.2 eV from the Fermi level in hafnium (as given by the X-Ray Data Booklet), with HSE06 made to match r²SCAN on HfCl4 gas instead. ", "known_errors": "Our lab check was on OH, water and small molecules on oxides, half of them on TiO₂. r²SCAN missed 14 measured shifts between two lines of one element in one sample by 0.30 eV on average, or 11% of their mean size (HSE06 by 0.31 eV and PBEsol by 0.29 eV), and by 1.1 at most, and had the right sign in 14 of the 14 of 0.2 eV or more. It missed 4 distances between lines of unlike elements by 0.34 eV on average, or 0.16% (HSE06 by 0.26 eV and PBEsol by 0.53 eV), and by 0.5 at most. That met our own marks. It had no case like this one, with such a species on this sort of substrate, so these values' errors may be larger. A transition metal's own line in a compound is less sure: r²SCAN missed 6 measured shifts of Ti, Cr, Fe and Co between gases by 0.45 eV on average, or 18% (HSE06 by 0.30 eV). The scale of Hf is set in a metallic crystal, and carries over to other materials less well. On such scales r²SCAN's binding energies of gases were off from measurements by -0.1 to +0.1 eV for Sn, -1.2 to -0.3 eV for Ti, -1.1 to -0.3 eV for Cr, +0.3 to +0.4 eV for Fe and +0.2 to +0.9 eV for Co (at most 0.3%), and no other element was tested. A distance between such a line and another element's has that error too, and shifts between like compounds should be surer. On the molecules by which we chose the PAW files, r²SCAN's shifts differed on average from those of all-electron PySCF, whose whole core relaxes, by 0.10 eV for B (3%; 5 molecules; 0.12 eV in the final-state part alone), 0.03 eV for O (2%; 8 molecules; 0.05 eV in the final-state part alone) and 0.04 eV for Hf (2%; 3 molecules; 0.25 eV in the final-state part alone). In tests on a few insulators and semiconductors, a line moved by 0.03 eV on average and 0.16 at most with the holes twice as far apart, at the same coverage (21 holes, in PBEsol); by 0.03 eV on average and 0.10 at most with a thicker slab (9 holes, in PBEsol); by 0.01 eV on average and 0.08 at most with a finer k-mesh (15 holes, in PBEsol); by 0.03 eV on average and 0.13 at most with a cutoff of 600 eV and exact projectors (9 holes, in r²SCAN). Between our thin slabs of one compound, the distance of the substrate's own lines from each other varies by up to about 0.4 eV (0.7 in SrTiO₃). No shift of a surface species from a free molecule was checked against measurements, and such a one also has the error of the face's vacuum level. The lines are for this coverage, and include the field of the species in the other cells. In three PBEsol tests outside metals, a quarter of the coverage moved a line by 0.14 to 0.37 eV, or 14 to 27% of the species' change to the vacuum level. A line also depends on its structure: bonds 0.02 Å shorter moved one molecule's Hf 4f by 0.22 eV.", "substrate": {"about": "Its own lines are of a hole on one atom near the clean slab's middle, which is only 5 Å under its outermost atoms, moved by their initial-state shifts to the mean of that element's atoms there.", "binding_energy_eV": {"Hf 4f7/2": {"r²SCAN": 21.33, "HSE06": 21.31, "PBEsol": 20.97}, "O 1s": {"r²SCAN": 535.2, "HSE06": 535.2, "PBEsol": 535.35}}, "standard_deviation_of_those_atoms'_levels_in_r²SCAN_eV": {"Hf": 0.05, "O": 0.21}, "electronic_permittivity_in_the_slab's_middle_in_r²SCAN": 4.4, "change_of_the_vacuum_level_from_the_clean_face's_in_r²SCAN_eV": 0.21}, "lines": [{"line": "B 1s", "atom": "B1", "which_is": "B in BH3, bonded to 3 H, and to O of the surface", "atoms_like_it_with_itself": 1, "bond_lengths_ang": {"H": [1.2, 1.26, 1.26], "surface O": [1.5]}, "height_over_the_clean_face's_outermost_heavy_atom_ang": 0.3, "binding_energy_eV": {"r²SCAN": 194.63, "HSE06": 194.5, "PBEsol": 194.77}, "shifts": [{"from": "free BH3's B bonded to 3 H", "eV": {"r²SCAN": -3.21, "HSE06": -3.18, "PBEsol": -3.42}, "initial-state_part_in_r²SCAN_eV": -0.23, "final-state_part_in_r²SCAN_eV": -2.98}], "in_r²SCAN": {"bader_charge_without_and_with_the_hole_e": [1.92, 0.43], "species'_gain_of_bader_electrons_with_the_hole": 0.49, "correction_for_the_hole's_images_already_included_eV": 2.48}}, {"line": "O 1s", "atom": "O2", "which_is": "surface O bonded to 3 Hf, and to B of the species", "atoms_like_it_with_itself": 1, "bond_lengths_ang": {"Hf": [2.11, 2.22, 2.31], "species B": [1.5]}, "height_over_the_clean_face's_outermost_heavy_atom_ang": -1.1, "binding_energy_eV": {"r²SCAN": 536.53, "HSE06": 536.53, "PBEsol": 536.63}, "shifts": [{"from": "the substrate's own line", "eV": {"r²SCAN": 1.32, "HSE06": 1.34, "PBEsol": 1.29}, "initial-state_part_in_r²SCAN_eV": 0.87, "final-state_part_in_r²SCAN_eV": 0.45}], "in_r²SCAN": {"bader_charge_without_and_with_the_hole_e": [-1.46, -0.89], "correction_for_the_hole's_images_already_included_eV": 2.32}}, {"line": "Hf 4f7/2", "atom": "Hf3", "which_is": "surface Hf bonded to 6 O and H", "atoms_like_it_with_itself": 2, "bond_lengths_ang": {"O": [2.01, 2.05, 2.13, 2.14, 2.16, 2.31], "H": [2.23]}, "height_over_the_clean_face's_outermost_heavy_atom_ang": -1.6, "binding_energy_eV": {"r²SCAN": 21.58, "HSE06": 21.6, "PBEsol": 21.2}, "shifts": [{"from": "the substrate's own line", "eV": {"r²SCAN": 0.25, "HSE06": 0.29, "PBEsol": 0.23}, "initial-state_part_in_r²SCAN_eV": 0.16, "final-state_part_in_r²SCAN_eV": 0.09}], "in_r²SCAN": {"bader_charge_without_and_with_the_hole_e": [2.63, 2.75], "correction_for_the_hole's_images_already_included_eV": 2.27}}], "agreement_of_the_functionals": {"shifts_whose_sign_they_agree_on": 3, "shifts_whose_sign_they_disagree_on": 0, "their_mean_span": "0.12 eV, or 8% of the shifts' mean size"}, "clean_face's_top_atoms'_binding_energies_in_r²SCAN_eV": ["O bonded to H and Hf, 0.0 Å deep: 535.96", "Hf bonded to 7 O, 1.9 Å deep: 21.28", "Hf bonded to 7 O, 2.2 Å deep: 21.59", "O bonded to H and 2 Hf, 0.6 Å deep: 536.22", "O bonded to 3 Hf, 1.3 Å deep: 534.75", "O bonded to 3 Hf, 1.2 Å deep: 535.15", "Hf bonded to 6 O, 1.9 Å deep: 21.52", "O bonded to 4 Hf, 2.8 Å deep: 535.51", "O bonded to 3 Hf, 2.0 Å deep: 534.75", "O bonded to 3 Hf, 1.7 Å deep: 535.11", "O bonded to 3 Hf, 3.2 Å deep: 535.19"], "structure": {"about": "In Å, with z along the outward normal. The atoms with lines are numbered, and the rest of the species and the slab's nearest atoms follow.", "cell_ang": [[11.87, 0.0, 0.0], [-4.945, 11.033, 0.0], [0.0, 0.0, 22.0]], "atoms": ["B1 0.00 0.00 0.00", "O2 -0.60 -0.06 -1.37", "Hf3 0.60 -1.96 -1.89", "H 0.64 -1.07 0.16", "H 0.86 0.92 -0.01", "H -0.80 0.17 0.88", "O 1.55 -2.90 -3.39", "O 1.78 -0.34 -2.26", "Hf -2.37 -0.04 -2.52", "O 2.32 -2.74 -0.91", "O -0.37 -3.85 -1.58", "O -1.22 -1.85 -3.05", "Hf 0.75 1.53 -2.13", "H 2.80 -1.99 -0.47", "O -1.34 1.92 -2.90", "H -2.84 1.73 -0.50", "O 2.74 2.05 -2.00", "O -3.37 0.98 -0.91", "O 3.55 -0.41 -0.27", "H -1.29 3.17 0.30", "O 0.29 3.53 -1.59", "Hf 3.31 -3.74 -2.49", "O 0.79 1.29 -4.13", "O -3.54 -1.63 -2.00", "Hf -2.44 -3.47 -2.19", "O -2.06 3.24 -0.27", "O 0.46 -1.31 -5.36", "O -2.02 0.07 -4.64"]}, "run_times": ["the ground state of a slab in VASP, in PBEsol and then r²SCAN and then HSE06, with its answer to a field (130 atoms): 2,301 s on 16 vCPUs (Intel Xeon).", "a core hole of a slab in VASP, in PBEsol and then r²SCAN and then HSE06, 3 runs (130 atoms): 2,136 to 2,216 s each on 16 vCPUs (AMD EPYC, Intel Xeon)."]}